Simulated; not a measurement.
{"formula": "Hf2AuSi2", "space_group": "P4/mbm", "property": "plasma frequency and Fermi velocity", "method": {"name": "r²SCAN", "program": "The DFT code and BoltzTraP2 26.3.1", "known_error": "In our tests on 28 metals, its plasma frequencies missed the measured ones by 13% in the median and were mostly too high, most of all in the magnets Fe and FeSn, at 1.7 and 2.6 times the measured."}, "notes": ["BoltzTraP2 interpolated the bands from 130 irreducible k-points. The sums over the Fermi surface are at 300 K, without spin–orbit coupling. The plasma frequency is Drude's, unscreened. All electrons are taken to have one mean free path λ, which isn't calculated. Correlations that make electrons heavier are left out."], "values": {"plasma_frequency_eV": 3.08, "rms_fermi_velocity_1e5_m_per_s": 3.94, "resistivity_times_mean_free_path_1e-16_ohm_m2": 22.7, "lowest_plasma_frequency_eV": 2.67, "highest_plasma_frequency_eV": 3.77, "resistivity_times_mean_free_path_along_best_axis_1e-16_ohm_m2": 16.0, "resistivity_times_mean_free_path_along_worst_axis_1e-16_ohm_m2": 28.6}, "structure": {"cell": {"a": 6.612, "c": 3.851}, "sites": [["Hf", "4g", 0.1749, 0.6749, 0], ["Au", "2b", 0, 0, 0.5], ["Si", "4h", 0.3762, 0.8762, 0.5]], "relaxed_in": "r²SCAN", "starting_structure": "a calculated one from the Alexandria database"}, "ground_state": {"method": "r²SCAN", "program": "dft", "energy_above_hull_meV_per_atom": 57, "magnetic_order": "none"}, "notes_on_the_results": {"notes": ["The plasma frequency is 2.67 eV in the ab plane and 3.77 along c, with a root mean square of 3.08. On their own k-mesh, these sums have 0.39 states per eV and atom at the Fermi level.", "The resistivity times λ is 28.6 × 10⁻¹⁶ Ω m² in the ab plane and 16.0 along c, with a harmonic mean of 22.7."]}, "run_times": {"this_property": ["r²SCAN single point with band energies (10 atoms, 250 k-points, bands at 54 k-points): 20 s on 4 vCPUs (AMD EPYC).", "r²SCAN single point with band energies, 2 runs (10 atoms, 250 k-points): 11 s (bands at 130 k-points) and 14 s (bands at 320 k-points) on 16 vCPUs (AMD EPYC).", "BoltzTraP2, band interpolation and Boltzmann transport, 2 runs (10 atoms, 5 bands): 5 s (130 irreducible k-points) and 6 s (54 irreducible k-points) on 4 vCPUs (AMD EPYC).", "Together these used 8.7 vCPU-minutes."]}}